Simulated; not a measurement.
{"formula": "RbKAg2Po2", "space_group": "P-3m1", "property": "relaxed structure and formation energy", "method": {"name": "r²SCAN+rVV10", "program": "our DFT code", "known_error": "On compounds with a large volume per atom in our tests, it missed measured formation enthalpies by 0.06 eV per atom and volumes by 1.7% on average."}, "notes": ["A learned potential took the relaxation's first steps, and DFT finished it. No distortion of lower symmetry was looked for, except any that an order of spins or orbitals brings, so the crystal may be unstable against one.", "The hull is built from a list of measured and predicted phases of these elements, in the same method. Most of those were relaxed by a learned potential and then loosely by DFT, which in a few left the potential's cell as it was.", "In our tests the cohesive energies of 22 transition metals missed by 0.4 eV per atom on average, and a compound carries its elements' errors in proportion.", "Without spin–orbit coupling, which lowers free atoms of Tl, Pb, Bi and Po, the cohesive energy is too high.", "The density takes Po's mass number as 209.", "Our list of phases has no other structure of this formula, so none was compared.", "Nearly all the compounds of Po from which the hull is built are copies of like elements' compounds, so a missing competing phase is likelier than usual.", "Polonium has no stable isotope, so this crystal is radioactive.", "Without spin–orbit coupling, the gap in r²SCAN+rVV10 of a compound of Pb, Bi or Po can be far wider than the real one, as it is in PbTe and Bi₂Te₃."], "caution": "Some of these results are doubtful; see the notes after them.", "values": {"formation_energy_eV_per_atom": -0.594, "energy_above_hull_meV_per_atom": 2, "cohesive_energy_eV_per_atom": 2.76, "band_gap_eV": 0.1, "gap_is_direct": true, "least_direct_gap_eV": 0.1, "density_g_per_cm3": 6.15, "volume_Å3_per_atom": 34.14, "magnetic_order": "none", "formation_energy_with_spin_orbit_eV_per_atom": -0.531, "band_gap_with_spin_orbit_eV": 0.0, "states_at_fermi_level_with_spin_orbit_per_eV_per_atom": 0.001, "dimensions_of_bonding": 3, "is_polar": false, "nearest_neighbours_Å": {"Ag–Po": 2.84, "K–Ag": 3.65, "Rb–Po": 3.81}, "neighbours": {"Rb": "6 Po at 3.81 Å and 6 Ag at 3.84 Å", "K": "6 Ag at 3.65 Å and 6 Po at 3.68 Å", "Ag": "3 Po at 2.84 Å, 3 K at 3.65 Å and 3 Rb at 3.84 Å", "Po": "3 Ag at 2.84 Å, 3 K at 3.68 Å and 3 Rb at 3.81 Å"}, "lowest_mixture_of_other_formulas": [{"formula": "Rb2Po3", "space_group": "Pnma", "share_of_atoms": 0.333, "formation_energy_eV_per_atom": -0.775, "structure_is_by_analogy": true}, {"formula": "Ag", "share_of_atoms": 0.333}, {"formula": "K5Po3", "space_group": "I4/mcm", "share_of_atoms": 0.267, "formation_energy_eV_per_atom": -1.041, "structure_is_by_analogy": true}, {"formula": "RbPo", "space_group": "Pbam", "share_of_atoms": 0.067, "formation_energy_eV_per_atom": -0.9, "structure_is_by_analogy": true}], "energy_above_that_mixture_meV_per_atom": 2}, "structure": {"cell": {"a": 4.926, "c": 9.748}, "sites": [["Rb", "1a", 0, 0, 0], ["K", "1b", 0, 0, 0.5], ["Ag", "2d", "1/3", "2/3", 0.2647], ["Po", "2d", "1/3", "2/3", 0.7402]], "relaxed_in": "r²SCAN+rVV10", "before_relaxation": {"source": "a guess, made by putting other elements into another crystal's structure, with its cell estimated from like compounds, by learned potentials and a fit to DFT's volumes", "space_group": "P-3m1", "cell": {"a": 4.964, "c": 10.111}, "sites": [["Rb", "1a", 0, 0, 0], ["K", "1b", 0, 0, 0.5], ["Ag", "2d", "1/3", "2/3", 0.2633], ["Po", "2d", "1/3", "2/3", 0.7399]]}}, "notes_on_the_results": {"notes": ["The values with spin–orbit coupling rest on a further run, with no atom moved. All the others leave it out. In our tests on six compounds, our DFT code and VASP differed by 0.01 eV per atom on average in the coupling's effect on the formation energy. The states at the Fermi level that it has with the coupling are averaged over about 0.1 eV, and the mesh of k-points doesn't resolve so few.", "With a gap as narrow as this crystal's, r²SCAN+rVV10 can put the wrong valley lowest, as it does in Ge.", "The formation energy is relative to bcc Rb, bcc K, fcc Ag and simple cubic Po.", "The relaxed crystal is itself among the listed phases, one built by analogy with a form of RbKAg₂Te₂.", "No lower state came from starting with parallel spins.", "The band gap is direct, at Γ.", "With spin–orbit coupling it has no gap, as the valence and conduction bands touch."]}, "run_times": {"relaxation_and_ground_state": ["The learned potential PET-MAD, first guess at the structure, which DFT may not use (6 atoms): 10 s on 4 vCPUs (AMD EPYC).", "Our DFT code, r²SCAN+rVV10 single point, 6 runs (6 atoms): from 12 s (196 k-points, light settings) to 30 s (196 k-points, spin-polarised, light settings) on 4 vCPUs (Intel Xeon), summing to 2.3 min.", "Our DFT code, r²SCAN+rVV10 relaxation (6 atoms, 243 k-points, 15 steps): 98 s on 16 vCPUs (Intel Xeon).", "Our DFT code, r²SCAN+rVV10 single point with band energies (6 atoms, 243 k-points, bands at 139 k-points): 17 s on 16 vCPUs (AMD EPYC).", "Our DFT code, r²SCAN+rVV10 single point with band energies (6 atoms, 243 k-points, bands at 3 k-points): 20 s on 4 vCPUs (Intel Xeon).", "Our DFT code, r²SCAN+rVV10+SOC single point with band energies, 2 runs (6 atoms, 196 k-points): 45 s (bands at 7 k-points) and 2.1 min (with a search for the band edges over many further k-points) on 16 vCPUs (Intel Xeon).", "Our DFT code, r²SCAN+rVV10+SOC single point with density of states (6 atoms, 108 k-points, 864-point k-mesh for the density of states): 91 s on 16 vCPUs (Intel Xeon).", "Together these used 1.9 vCPU-hours."]}}